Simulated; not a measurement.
{"formula": "C30H30HgN4", "space_group": "P-1", "property": "refractive index and optical absorption", "method": {"name": "r²SCAN+rVV10 by independent particles, moved to HSE06's gap, without excitons, local fields, phonons or spin–orbit coupling", "program": "dft", "known_error": "In our tests on three crystals of molecules or rare-gas atoms the refractive index was 6 to 9% too high, partly because their relaxed cells are denser than the measured ones."}, "notes": ["Local fields, which are strong in a molecule or a molecular ion, would lower the index most along its bonds, and can halve the birefringence. If p, d or f levels of Hg form a band edge, spin–orbit coupling mixes them, which can brighten a weak or forbidden transition, though not one that parity forbids, and can shrink the spread between polarisations.", "The onsets rest on HSE06's gap, which is too narrow in such crystals, and leave out excitons, which lower a real edge and so take back much of that error, or reverse it. In our two tests, that gap lay 0.3 and 0.4 eV above the measured edge of absorption.", "Coordinates of k are in the reciprocal axes of the conventional cell."], "caution": "Some of these results are doubtful; see the notes after them.", "structure": {"cell": {"a": 6.17, "b": 9.065, "c": 10.615, "alpha": 86.69, "beta": 88.48, "gamma": 86.86}, "sites": [["N", "2i", 0.0207, 0.7312, 0.5632], ["N", "2i", 0.1742, 0.7096, 0.066], ["H", "2i", 0.051, 0.1453, 0.6025], ["H", "2i", 0.1455, 0.326, 0.5975], ["H", "2i", 0.1833, 0.4251, 0.9078], ["H", "2i", 0.1552, 0.0933, 0.2819], ["H", "2i", 0.2222, 0.8987, 0.5043], ["H", "2i", 0.2816, 0.1875, 0.5075], ["H", "2i", 0.279, 0.6165, 0.7472], ["H", "2i", 0.2705, 0.8242, 0.6583], ["H", "2i", 0.2641, 0.1725, 0.7932], ["H", "2i", 0.2773, 0.2859, 0.1263], ["H", "2i", 0.3607, 0.7227, 0.5268], ["H", "2i", 0.3392, 0.4227, 0.4253], ["H", "2i", 0.3849, 0.861, 0.3192], ["H", "2i", 0.4332, 0.6082, 0.2599], ["H", "2i", 0.4892, 0.6284, 0.0325], ["Hg", "1a", 0, 0, 0], ["C", "2i", 0.0259, 0.3819, 0.3507], ["C", "2i", 0.0693, 0.4609, 0.8348], ["C", "2i", 0.1222, 0.5691, 0.744], ["C", "2i", 0.122, 0.2309, 0.541], ["C", "2i", 0.1332, 0.602, 0.1612], ["C", "2i", 0.2291, 0.7964, 0.5634], ["C", "2i", 0.2244, 0.4522, 0.3515], ["C", "2i", 0.2779, 0.5575, 0.2576], ["C", "2i", 0.2863, 0.9616, 0.8963], ["C", "2i", 0.3107, 0.0777, 0.233], ["C", "2i", 0.3613, 0.7151, 0.0117], ["C", "2i", 0.3607, 0.0696, 0.8095], ["C", "2i", 0.3803, 0.1865, 0.1459], ["C", "2i", 0.4197, 0.8318, 0.9185], ["C", "2i", 0.4404, 0.9489, 0.2547]], "relaxed_in": "r²SCAN+rVV10", "starting_structure": "a measured one from the Crystallography Open Database"}, "values": {"refractive_index_at_long_wavelengths": 1.95, "electronic_permittivity": 3.81, "refractive_index_at_589_nm": 2.14, "refractive_index_at_589_nm_by_polarisation": {"at 41° from c": 1.67, "at 26° from a": 1.94, "at 50° from c": 2.69}, "birefringence_at_long_wavelengths": 0.661, "birefringence_at_589_nm": 1.021, "abbe_number": null, "onset_of_direct_absorption_at_1_per_μm_eV": 2.52, "onset_above_band_gap_eV": 0.05, "onset_of_direct_absorption_at_10_per_μm_eV": 2.62, "direct_absorption_at_589_nm_per_μm": 0, "efficiency_of_an_ideal_solar_cell_0.5_μm_thick_by_direct_absorption_percent": 10.6}, "ground_state": {"method": "r²SCAN+rVV10", "program": "dft", "energy_above_hull_meV_per_atom": 195, "magnetic_order": "none"}, "notes_on_the_results": {"notes": ["Every transition is moved up by 0.71 eV, which makes the least direct gap 2.52 eV, as in HSE06. The band gap in HSE06 is 2.47 eV, and without phonons nothing is absorbed between the two.", "The transition across r²SCAN+rVV10's least direct gap, at the zone-boundary point k = (0.5, 0, 0.5), is weak: its Kane energy 2|p|²/m is 0.68 eV, as a mean over polarisations. The first transition at that point whose mean Kane energy is 1 eV or more lies 1.82 eV higher. But absorption is strong just above that gap, so the transition across the least direct gap doesn't describe the edge.", "Some polarisation reaches 1 per μm at 2.52 eV, but from 3.40 to 3.59 eV none does, and only at 3.90 eV do they all. The first polarisation lies at 41° from b and the last at 27° from b, 68° apart. In between, the strongest absorption falls back to 0.00 per μm, at 3.40 eV.", "Up to 10 eV, the mean ε₂, smoothed by 0.1 eV, has 5 peaks, of which the lowest in energy and the most prominent are 4.2 at 3.1 eV, 3.4 at 4.8 eV, 3.3 at 5.9 eV and 2.3 at 6.8 eV.", "The mean index rises by 0.5108 from 656 to 486 nm, for an Abbe number of 2.2, which doesn't count, since the crystal absorbs at or near those wavelengths.", "Sunlight (AM1.5G) offers 6.5 mA/cm² above the band gap of 2.47 eV, of which a film 500 nm thick on a mirror, with no reflection at its front, absorbs 5.3 by direct transitions. With only the radiative loss of a perfect absorber with that gap, a film's efficiency would be 10.6%.", "A weaker band lies below the main absorption, and the onset at 1 per μm may be either's.", "The remaining notes are on the crystal's structure and ground state.", "In our tests on crystals of molecules, so narrow a gap in r²SCAN+rVV10 was typically 25 to 40% narrower than HSE06's, which may itself be too narrow."]}, "run_times": {"this_property": ["HSE06 single point with band energies (65 atoms, 18 k-points, bands at 8 k-points): 41 s on 32 vCPUs (Intel Xeon).", "r²SCAN+rVV10 single point with independent-particle optics (65 atoms, 32 k-points, 244 bands, k·p interpolation between the k-points): 44 s on 16 vCPUs (Intel Xeon).", "r²SCAN+rVV10 single point with independent-particle optics (65 atoms, 32 k-points, 1 k-point for the optics, 83 empty bands): 30 s on 16 vCPUs (Intel Xeon).", "Together these used 42 vCPU-minutes."]}}